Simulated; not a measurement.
{"formula": "CrMn6Ge6", "space_group": "P6/mmm", "property": "orbital make-up of the electronic states", "method": {"name": "r²SCAN, with Löwdin's projections of the states", "program": "our DFT code", "known_error": "In our tests on 61 crystals, our DFT code and VASP agreed within 0.05 eV on a centre and 1 point on a share nine times in ten, but another choice of orbitals often changes a share by 10 to 60% of itself, and typically moves a centre by 0.1 eV, or by 0.3 for an early metal's d and 0.7 for a metal's p."}, "notes": ["Our DFT code projects the states on free atoms' orbitals, made orthogonal by Löwdin's method, and our own script averages over energy, so counts and shares are approximate.", "A shell's centre is the mean energy of the middle 80% of its filled states, over all its element's atoms, and its marks are the means around their 10% and 90% points. Its count includes its share of the bonds, so a formally empty shell has one too.", "Energies are from the Fermi level, and states are counted down to −12 eV, or −17 for Cr 3d, Ge 4s and Ge 4p. A shell may have gaps between its marks, so its centre is a mean and needn't be a level. Weight in a distant band can pull a mark far out, and the centre too.", "Densities of states are of both spins, and are converged to about 5%, except beside narrow peaks and in dips. Those at the Fermi level are averaged over about 0.1 eV, so beside a steep edge they take in its tail.", "The rest of the states lies in shells that aren't named, such as most elements' outer s, or in no orbital, as between the atoms. Most metals' empty p shells aren't projected on, so their neighbours' counts and shares take in part of that weight.", "The remaining notes are on the crystal's structure and ground state.", "r²SCAN puts the magnetic metals Cr, Fe and Co too low in energy beside many of their compounds, so one that has been made can seem unstable, most of all where that element is among its competing phases.", "r²SCAN can give a metal moments that are too large, or that the real one lacks, and can choose the wrong order."], "structure": {"cell": {"a": 5.096, "c": 8.136}, "sites": [["Cr", "1a", 0, 0, 0], ["Mn", "6i", 0.5, 0, 0.2501], ["Ge", "2c", "1/3", "2/3", 0], ["Ge", "2d", "1/3", "2/3", 0.5], ["Ge", "2e", 0, 0, 0.3283]], "relaxed_in": "r²SCAN", "starting_structure": "a calculated one, made by putting other elements into a structure from the Materials Project or the Crystallography Open Database and relaxing it with the learned potential PET-OMat"}, "values": {"filled_shells": {"Cr 3d": {"electrons_per_atom": 4.9, "centre_eV": -2.13, "lower_mark_eV": -4.4, "upper_mark_eV": -0.6}, "Mn 3d": {"electrons_per_atom": 5.9, "centre_eV": -2.34, "lower_mark_eV": -4.6, "upper_mark_eV": -0.9}, "Ge 4s": {"electrons_per_atom": 1.5, "centre_eV": -9.16, "lower_mark_eV": -11.6, "upper_mark_eV": -4.2}, "Ge 4p": {"electrons_per_atom": 3.0, "centre_eV": -3.85, "lower_mark_eV": -7.8, "upper_mark_eV": -1.2}}, "states_at_the_fermi_level_per_eV_per_atom": 0.34, "mean_states_per_eV_per_atom_in_ranges_from_the_fermi_level": {"−1.5 to 0 eV": 0.74, "−0.3 to 0 eV": 0.37, "0 to 0.3 eV": 0.47, "0 to 1.5 eV": 0.58}, "shares_at_the_fermi_level_percent": {"Mn 3d": 61, "Ge 4p": 20, "Cr 3d": 12, "Ge 4s": 2, "the rest": 5}, "states_at_the_fermi_level_per_eV_per_atom_of_its_element": {"Cr 3d": 0.54, "Mn 3d": 0.45, "Ge 4s": 0.016, "Ge 4p": 0.15}}, "ground_state": {"method": "r²SCAN", "program": "our DFT code", "energy_above_hull_meV_per_atom": 56, "magnetic_order": "ferrimagnetic"}, "notes_on_the_results": {"notes": ["Within 1.5 eV of the Fermi level the density of states, per eV and atom and averaged over about 0.1 eV, is highest (1.54) at the lower end of that range. Within 1.5 eV of the Fermi level it is lowest (0.32) at −0.05 eV."]}, "run_times": {"this_property": ["Our DFT code, r²SCAN single point with density of states (13 atoms, 320 k-points, 1,800-point k-mesh for the density of states, spin-polarised): 39 s on 16 vCPUs (AMD EPYC)."]}}